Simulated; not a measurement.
{"formula": "Mg3Hf2TiN6", "space_group": "C2/m", "property": "infrared spectrum", "method": {"name": "r²SCAN, from the harmonic vibrations at Γ and the Born charges", "program": "dft", "known_error": "In our tests of r²SCAN on 200 measured infrared and Raman lines of 41 crystals, half of the frequencies were within 1.6% and nine in ten within 7%, soft ones worst, but no intensity was compared with a measurement."}, "notes": ["By symmetry, the optical modes are 10Ag + 5Bg, seen in Raman spectra alone; and 6Au + 12Bu, seen in infrared spectra alone.", "Only a few kinds of bond are examined in naming a mode's motion, so it may also stretch others.", "The lines are at their harmonic, transverse frequencies, and a negative one is imaginary. Stability away from Γ wasn't calculated. Intensities are areas, averaged over directions and for a mole of the formula as it's written. A relative one has the largest as 100, and is null where symmetry forbids the line. Brackets give the direction of the field that is absorbed. Only the main shares of the kinetic energy are given.", "The values leave out spin–orbit coupling."], "caution": "Some of these results are doubtful; see the notes after them.", "values": {"infrared_active_lines": 18, "strongest_line_cm-1": null, "as_calculated_for_the_unstable_structure": {"strongest_line_cm-1": null, "its_intensity_km_per_mol": null, "total_intensity_km_per_mol": 23475, "highest_polar_longitudinal_frequency_cm-1": 709, "lines": [{"frequency_cm-1": -177, "symmetry": "Au (∥ b)", "relative_intensity": 100, "raman_active": false, "kinetic_energy": "Ti 68%, N 29%", "motion": "stretches Ti–N"}, {"frequency_cm-1": 111, "symmetry": "Bu (⊥ b)", "relative_intensity": 94, "raman_active": false, "kinetic_energy": "N 38%, Mg 27%, Hf 19%"}, {"frequency_cm-1": 112, "symmetry": "Bg", "relative_intensity": null, "raman_active": true, "kinetic_energy": "Hf 99%"}, {"frequency_cm-1": 123, "symmetry": "Ag", "relative_intensity": null, "raman_active": true, "kinetic_energy": "Hf 94%"}, {"frequency_cm-1": 157, "symmetry": "Au (∥ b)", "relative_intensity": 19, "raman_active": false, "kinetic_energy": "Mg 39%, Hf 35%, N 18%"}, {"frequency_cm-1": 165, "symmetry": "Bu (⊥ b)", "relative_intensity": 7, "raman_active": false, "kinetic_energy": "Ti 51%, Mg 23%, Hf 21%"}, {"frequency_cm-1": 195, "symmetry": "Ag", "relative_intensity": null, "raman_active": true, "kinetic_energy": "Hf 88%"}, {"frequency_cm-1": 235, "symmetry": "Au (∥ b)", "relative_intensity": 11, "raman_active": false, "kinetic_energy": "Mg 97%"}, {"frequency_cm-1": 237, "symmetry": "Bu (⊥ b)", "relative_intensity": 59, "raman_active": false, "kinetic_energy": "Mg 61%, Ti 20%"}, {"frequency_cm-1": 241, "symmetry": "Bg", "relative_intensity": null, "raman_active": true, "kinetic_energy": "Mg 94%"}, {"frequency_cm-1": 288, "symmetry": "Au (∥ b)", "relative_intensity": 78, "raman_active": false, "kinetic_energy": "N 45%, Mg 42%"}, {"frequency_cm-1": 294, "symmetry": "Ag", "relative_intensity": null, "raman_active": true, "kinetic_energy": "Mg 89%"}, {"frequency_cm-1": 301, "symmetry": "Bu (⊥ b)", "relative_intensity": 73, "raman_active": false, "kinetic_energy": "N 70%, Mg 16%"}, {"frequency_cm-1": 306, "symmetry": "Bu (⊥ b)", "relative_intensity": 74, "raman_active": false, "kinetic_energy": "Mg 48%, N 38%"}, {"frequency_cm-1": 343, "symmetry": "Bu (⊥ b)", "relative_intensity": 2, "raman_active": false, "kinetic_energy": "Mg 91%"}, {"frequency_cm-1": 363, "symmetry": "Ag", "relative_intensity": null, "raman_active": true, "kinetic_energy": "Mg 85%"}, {"frequency_cm-1": 390, "symmetry": "Bu (⊥ b)", "relative_intensity": 40, "raman_active": false, "kinetic_energy": "Mg 50%, Ti 25%, N 21%"}, {"frequency_cm-1": 394, "symmetry": "Au (∥ b)", "relative_intensity": 47, "raman_active": false, "kinetic_energy": "N 92%", "motion": "stretches Hf–N"}, {"frequency_cm-1": 399, "symmetry": "Bg", "relative_intensity": null, "raman_active": true, "kinetic_energy": "N 100%", "motion": "stretches Ti–N"}, {"frequency_cm-1": 428, "symmetry": "Bg", "relative_intensity": null, "raman_active": true, "kinetic_energy": "N 95%", "motion": "stretches Hf–N"}, {"frequency_cm-1": 431, "symmetry": "Bu (⊥ b)", "relative_intensity": 6, "raman_active": false, "kinetic_energy": "N 50%, Mg 25%, Ti 21%"}, {"frequency_cm-1": 441, "symmetry": "Ag", "relative_intensity": null, "raman_active": true, "kinetic_energy": "N 97%", "motion": "stretches Hf–N"}, {"frequency_cm-1": 452, "symmetry": "Bu (⊥ b)", "relative_intensity": 19, "raman_active": false, "kinetic_energy": "N 47%, Mg 26%, Ti 15%", "motion": "stretches Hf–N"}, {"frequency_cm-1": 456, "symmetry": "Ag", "relative_intensity": null, "raman_active": true, "kinetic_energy": "N 96%"}, {"frequency_cm-1": 468, "symmetry": "Bu (⊥ b)", "relative_intensity": 19, "raman_active": false, "kinetic_energy": "N 95%", "motion": "stretches Hf–N"}, {"frequency_cm-1": 515, "symmetry": "Au (∥ b)", "relative_intensity": 5, "raman_active": false, "kinetic_energy": "N 98%", "motion": "stretches Hf–N"}, {"frequency_cm-1": 517, "symmetry": "Bg", "relative_intensity": null, "raman_active": true, "kinetic_energy": "N 100%", "motion": "stretches Hf–N"}, {"frequency_cm-1": 530, "symmetry": "Ag", "relative_intensity": null, "raman_active": true, "kinetic_energy": "N 98%", "motion": "stretches Hf–N"}, {"frequency_cm-1": 605, "symmetry": "Ag", "relative_intensity": null, "raman_active": true, "kinetic_energy": "N 94%", "motion": "stretches Hf–N"}, {"frequency_cm-1": 630, "symmetry": "Ag", "relative_intensity": null, "raman_active": true, "kinetic_energy": "N 98%", "motion": "stretches Ti–N"}, {"frequency_cm-1": 655, "symmetry": "Bu (⊥ b)", "relative_intensity": 3, "raman_active": false, "kinetic_energy": "N 95%", "motion": "stretches Hf–N"}, {"frequency_cm-1": 686, "symmetry": "Bu (⊥ b)", "relative_intensity": 1, "raman_active": false, "kinetic_energy": "N 96%", "motion": "stretches Hf–N"}, {"frequency_cm-1": 695, "symmetry": "Ag", "relative_intensity": null, "raman_active": true, "kinetic_energy": "N 99%", "motion": "stretches Hf–N"}]}}, "structure": {"cell": {"a": 13.595, "b": 3.129, "c": 6.229, "beta": 102.96}, "sites": [["Mg", "2a", 0, 0, 0], ["Mg", "4i", 0.3371, 0, 0.6676], ["Hf", "4i", 0.3352, 0, 0.172], ["Ti", "2c", 0, 0, 0.5], ["N", "4i", 0.1592, 0, 0.5844], ["N", "4i", 0.1681, 0, 0.0772], ["N", "4i", 0.498, 0, 0.2674]], "relaxed_in": "r²SCAN", "starting_structure": "a calculated one from the Alexandria database"}, "ground_state": {"method": "r²SCAN", "program": "dft", "energy_above_hull_meV_per_atom": 25, "magnetic_order": "none"}, "notes_on_the_results": {"notes": ["The mode at 177i cm⁻¹ would give the strongest line if its frequency were real. The second strongest line, at 111 cm⁻¹, is 94% as strong as the strongest, so a small error could make them change places. No line or strength counts as a value, since the structure is unstable.", "The Born charges, as means over directions and each element's atoms, are 2.28 for Mg, 5.20 for Hf, 5.51 for Ti and −3.79 for N. A line's dipole needn't follow from the mean Born charges, since their principal values run from 1.81 to 3.11 for Mg, from 2.98 to 6.59 for Hf, from 2.95 to 7.34 for Ti and from −4.63 to −2.93 for N.", "An imaginary frequency means that in r²SCAN the crystal would distort along that vibration. Moving the atoms along the vibration at 177i cm⁻¹ would lower the space group to C2.", "The remaining notes are on the crystal's structure and ground state.", "At its size, the gap in r²SCAN is typically 20 to 40% too narrow, by our tests, and can be under half the real one."]}, "run_times": {"this_property": ["r²SCAN DFPT Γ-point phonons, permittivity and Born charges with their ground state (12 atoms, 200 k-points, further k-points of its own for the field's response): 1.8 min on 16 vCPUs (Intel Xeon)."]}}